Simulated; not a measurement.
{"formula": "SrFePdP", "space_group": "P4/nmm", "property": "Bader charges", "method": {"name": "r²SCAN, with Bader's analysis of the density", "program": "our DFT code", "known_error": "In our tests on over 100 crystals, our DFT code's and VASP's mean charges of an element differed by 0.01 e in the median, and by about 0.3 e at most, in perchlorates, where our DFT code's match a calculation with all the electrons."}, "notes": ["A Bader charge is not an oxidation state: in a salt it's usually smaller, and in an alloy it also counts how the atoms share the space.", "Our own script averages the atoms' charges, and gives any maximum of the density on a bond between two like atoms of a non-metal or metalloid to those atoms.", "Electrons between the atoms, as in an electride, count as an atom's unless the density has a maximum there.", "The remaining notes are on the crystal's structure and ground state.", "r²SCAN puts the magnetic metals Cr, Fe and Co too low in energy beside many of their compounds, so one that has been made can seem unstable, most of all where that element is among its competing phases.", "In square sheets of Fe in tetrahedra, r²SCAN gives moments that are too large, and often a gap. Real crystals with such sheets are mostly metals, with smaller moments or, as in FeSe and LiFeAs, no magnetic order.", "r²SCAN can give a metal moments that are too large, or that the real one lacks, and can choose the wrong order."], "caution": "The crystal's structure or ground state is in some doubt; see the notes after the results.", "structure": {"origin_choice": 2, "cell": {"a": 3.83, "c": 10.766}, "sites": [["Sr", "2c", 0.25, 0.25, 0.2719], ["Fe", "2a", 0.75, 0.25, 0], ["Pd", "2b", 0.75, 0.25, 0.5], ["P", "2c", 0.25, 0.25, 0.881]], "relaxed_in": "r²SCAN", "starting_structure": "a calculated one from the Alexandria database"}, "values": {"mean_charges_e": {"Sr": 1.39, "Fe": 0.49, "Pd": -0.6, "P": -1.28}, "mean_basin_volumes_Å3": {"Sr": 18.5, "Fe": 11.9, "Pd": 24.3, "P": 24.2}}, "ground_state": {"method": "r²SCAN", "program": "our DFT code", "energy_above_hull_meV_per_atom": 187, "magnetic_order": "antiferromagnetic"}, "notes_on_the_results": {"notes": ["The remaining notes are on the crystal's structure and ground state.", "In its magnetic order, a distortion strains the crystal by up to 0.9%, which is averaged out in the structure that is given."]}, "run_times": {"this_property": ["Our DFT code, r²SCAN single point with Bader charges (16 atoms, 320 k-points, spin-polarised): 60 s on 16 vCPUs (Intel Xeon)."]}}